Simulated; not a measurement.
{"material": "amorphous La₅₉Nb₄₁ oxide", "nominal_atomic_percent": {"La": 20.27, "Nb": 14.09, "O": 65.64}, "how_its_cells_were_made": "The learned potential PET-MAD-S 1.6 cooled 6 melts of about 99 atoms (starting temperature 3600 to 4300 K) at 79 to 94 K/ps, with its pressure corrected to DFT's, to 45% of their starting temperature, and then to 300 K in a few ps. VASP, in r²SCAN+rVV10 without spin, then relaxed each glass's atoms and volume at 0 K. Springs kept the hot anions from pairing. So fast a quench leaves more disorder than a real glass has, and the composition may really crystallise or unmix.", "cell": "Number 3 of 6. One cell's values scatter about the glass's.", "atoms_in_the_cell": {"La": 20, "Nb": 14, "O": 65}, "structure": {"method": "A learned potential's quench, last relaxed in r²SCAN+rVV10 by our DFT code.", "cubic_cell_side_angstrom": 11.449, "positions_angstrom": {"La": [[10.73, 3.25, 6.52], [1.91, 8.98, 9.63], [1.95, 5.99, 7.61], [5.04, 5.87, 9.89], [1.18, 6.26, 3.54], [9.84, 9.54, 4.32], [3.87, 8.07, 1.3], [7.39, 7.62, 6.88], [0.32, 2.76, 2.67], [10.52, 7.63, 1.0], [4.68, 5.77, 4.44], [7.07, 9.84, 10.3], [1.43, 11.31, 6.21], [10.43, 1.14, 10.09], [5.21, 1.26, 6.3], [8.55, 4.0, 0.55], [6.2, 9.61, 4.21], [4.03, 3.61, 0.95], [0.8, 4.53, 11.09], [9.03, 5.81, 4.03]], "Nb": [[7.08, 7.15, 1.01], [4.05, 11.29, 11.06], [1.15, 10.16, 2.31], [10.53, 9.53, 8.33], [8.77, 0.25, 1.81], [2.53, 3.3, 5.32], [6.61, 2.15, 9.53], [8.77, 0.35, 6.84], [2.58, 2.59, 8.82], [6.84, 2.61, 3.45], [6.85, 4.25, 6.82], [4.4, 9.01, 7.33], [10.6, 6.71, 9.14], [3.82, 0.51, 3.05]], "O": [[6.44, 5.73, 7.96], [8.64, 6.22, 1.78], [3.63, 7.49, 8.51], [0.13, 5.46, 1.63], [10.53, 2.86, 0.38], [5.5, 3.74, 2.92], [2.47, 10.41, 0.3], [6.03, 7.59, 2.53], [9.22, 7.8, 8.3], [8.35, 2.49, 10.04], [10.21, 1.36, 7.82], [0.86, 2.53, 9.44], [4.35, 3.58, 5.75], [7.46, 1.62, 1.8], [3.29, 1.33, 4.7], [0.92, 9.96, 4.15], [5.26, 10.25, 0.54], [5.98, 0.56, 10.23], [9.16, 1.41, 5.43], [6.08, 8.99, 8.26], [10.82, 10.07, 1.84], [5.76, 3.36, 10.64], [2.98, 1.39, 7.38], [8.05, 10.33, 2.87], [8.58, 4.11, 7.18], [1.86, 0.51, 2.52], [5.74, 3.07, 7.99], [0.93, 2.07, 5.16], [10.16, 0.98, 2.7], [5.03, 7.83, 5.95], [10.51, 10.36, 6.52], [6.92, 5.53, 5.38], [11.03, 5.37, 7.92], [7.26, 1.07, 7.76], [1.0, 6.65, 9.88], [3.37, 6.92, 3.15], [8.9, 11.31, 0.01], [2.41, 3.86, 3.53], [8.12, 7.99, 4.73], [7.83, 10.4, 5.88], [8.29, 8.44, 0.37], [3.88, 10.12, 3.1], [8.32, 3.69, 3.05], [5.79, 7.82, 11.12], [1.46, 8.36, 1.71], [10.98, 4.58, 4.52], [4.24, 1.19, 1.37], [9.91, 5.78, 10.62], [10.83, 8.63, 10.15], [3.61, 5.87, 0.3], [2.57, 9.59, 7.27], [3.06, 4.37, 9.27], [4.84, 10.44, 6.11], [0.3, 8.06, 7.77], [8.96, 10.53, 8.74], [1.69, 3.67, 7.09], [3.46, 1.63, 10.19], [10.6, 7.53, 3.49], [0.43, 10.73, 8.89], [6.84, 2.8, 5.33], [3.97, 10.27, 9.48], [2.52, 5.5, 5.46], [6.73, 5.49, 0.19], [5.72, 0.81, 3.79], [1.9, 3.11, 0.97]]}}, "density": {"method": "The volume that VASP's r²SCAN+rVV10 gave after the learned potential's quench.", "known_error": "It was 4% from the measured density (root mean square) in 45 oxide glasses and dense films.", "g_per_cm3": 5.66}, "thermal_conductivity": {"method": "Calculated by the harmonic theory of Allen and Feldman, in r²SCAN+rVV10 without spin, by our plane-wave PAW DFT code. That relaxed the cell's atoms again at its volume, to 0.003 eV/Å, and found its force constants by perturbation theory, at 500 eV and Γ. They were interpolated to 4×4×4 wavevectors, with the long-ranged forces of the Born charges. A mode's diffusivity sums its couplings to the others by the heat flux, and we gave that sum's delta function a Gaussian's standard deviation of 0.94 meV, which is four spacings of the lower half of the modes. The modes have Bose–Einstein statistics, and the structure is frozen at every temperature. Anharmonicity, the long free paths of sound waves, any electrons' heat and a film's interfaces are left out.", "known_error": "It usually reads low, and it failed its check on films. For about 55 bulk oxide glasses at room temperature, it gave a median 0.8 of the measured value, and 0.65 to 1.1 for eight in ten. About a quarter of those were measured as diffusivities, which we multiplied by our own heat capacities. For 19 oxide and nitride films the median was 0.8 too, but that range was 0.5 to 1.6, and it predicted the changes between one laboratory's films no better than assuming none. In–Zn and In–Ga–Zn oxides read 0.45 to 0.75, and no oxide of Hf or Zr could be checked. Other temperatures are nearly unchecked, and the cold values can be much lower still, as Si₃N₄'s was at 100 K.", "cautions": ["Some of these results are doubtful; see the notes after them."], "at_300_k_w_per_m_k": 0.728, "along_x_y_and_z_at_300_k_w_per_m_k": [0.733, 0.732, 0.719], "by_temperature_w_per_m_k": {"100 K": 0.408, "150 K": 0.535, "200 K": 0.623, "250 K": 0.684, "300 K": 0.728, "400 K": 0.782, "500 K": 0.812, "600 K": 0.83}, "notes_on_the_results": {"cautions": ["In this cell, some interpolated modes away from Γ are imaginary, and are left out."]}}, "dielectric_response": {"method": "Perturbation theory in r²SCAN+rVV10 by our DFT code, on a shifted 2×2×2 mesh, with the ions' part from the harmonic modes at Γ. One soft mode can dominate that part in a cell.", "known_error": "These weren't themselves checked against measurements. In 356 oxide cells both constants were a median 2% above those of a method in VASP, whose static constant erred by about 25% against measured oxides. That one was 1.6 to 1.8 times too high for five of nine films with much La or Zr, and only 0.4 to 0.6 of the four highest measured constants, those of Nb₂O₅, SrTa₂O₆, LaLuO₃ and a bismuth borate.", "electronic_dielectric_constant": 4.33, "static_dielectric_constant": 25.9, "mean_born_charges_e": {"La": 4.28, "Nb": 5.42, "O": -2.48}}, "run_times": ["r²SCAN+rVV10 relaxation, perturbation theory with a field and Allen–Feldman sums in our DFT code (99 atoms): 656 s on 16 vCPUs (AMD EPYC)."]}